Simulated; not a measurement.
{"series": "F in place of O, in a stack of monoclinic HfO₂(010) between Pt(111) electrodes, by its depth", "what_changes": "its depth", "about": "These values are gathered from the members' own records, and the series may have further members that aren't given here. A pair of members is compared in the methods that have both. The methods disagree on it if two put it in opposite orders, each by more than any stated margin, and it's otherwise too close to tell if one is within that margin. Signs are counted likewise. A percentage is null where the mean size is within the margin. Agreement between methods doesn't show that they're right.", "quantities": [{"quantity": "the formation energy at the electrode's Fermi level, with atoms from their elements, in eV", "methods_and_checks": ["Plane-wave PAW DFT, with waves that fade out about a cutoff of 510 eV and end at 561, a shifted 2×2×1 k-mesh and 0.2 eV of Gaussian smearing, extrapolated to none. The meta-GGA r²SCAN relaxed all the atoms, and so did the screened hybrid HSE06 for a defect that was put over 3.5 Å into the oxide. The other values, with the meta-GGA LAK's and the GGA PBEsol's, are single points on r²SCAN's structures. Each functional's last run had a search for lower electronic states, and a free spin unless a note says otherwise. A hybrid gives the oxide the widest gap of these, and is the least suited to the metal. Against 10 measured barriers for electrons, in stacks with stoichiometric interfaces, HSE06 was 1.34 eV off on average (42% of their size), mostly too low. That failed our check, as it did no better between like cases than predicting no change. Against 8 measured barriers for electrons, in stacks with oxidised interfaces, HSE06 was 0.80 eV off on average (25% of their size), mostly too low. That failed our check, as it did no better between like cases than predicting no change. A defect's shift of the barrier had the measured sign in 9 of 9 cases in HSE06, as a median over sites, though 7 of those medians were under 0.1 eV. No formation energy or size of a shift was checked. The cell is neutral, so any charge on the defect comes from the electrodes, whose Fermi level sets it. Every value is for this cell's 9.4 × 10¹³ defects per cm², with no correction to a lone defect. Inside the oxide that density favours smaller charges, lowers a positive defect's levels and raises a negative one's. No value has vibrations or temperature."], "members": [{"member": "2.4 Å from the electrode's outer plane at interface 1, where O85 had two Hf and one Pt", "note": "With a free spin HSE06 makes a false magnet of this electrode (0.34 μB on its average atom), so its values here have no spin. With a free spin LAK makes a false magnet of this electrode (0.29 μB on its average atom), so its values here have no spin.", "HSE06": -1.19, "LAK": -1.29, "r²SCAN": -1.16, "PBEsol": -0.94}, {"member": "9.7 Å from the electrode's outer plane at interface 1, in the monoclinic HfO₂, where O158 had three Hf", "note": "Its charge state is +1 in HSE06, LAK and r²SCAN. With a free spin HSE06 makes a false magnet of this electrode (0.34 μB on its average atom), so its values here have no spin. With a free spin LAK makes a false magnet of this electrode (0.29 μB on its average atom), so its values here have no spin.", "HSE06": -0.51, "LAK": -0.56, "r²SCAN": -0.44}], "agreement": {"margin": 0.05, "all methods": {"on_each_member's_sign": {"agree": 2, "disagree": 0}, "on_each_pair's_order": {"agree": 1, "disagree": 0}}, "LAK against HSE06": {"on_each_member's_sign": {"agree": 2, "disagree": 0}, "on_each_pair's_order": {"agree": 1, "disagree": 0}, "mean_difference": -0.075, "mean_absolute_difference_as_percent_of_the_mean_size": 8.8, "mean_absolute_difference_in_changes_between_members_as_percent_of_their_mean_size": 7.4}, "r²SCAN against HSE06": {"on_each_member's_sign": {"agree": 2, "disagree": 0}, "on_each_pair's_order": {"agree": 1, "disagree": 0}, "mean_difference": 0.05, "mean_absolute_difference_as_percent_of_the_mean_size": 5.9, "mean_absolute_difference_in_changes_between_members_as_percent_of_their_mean_size": 5.9}}}]}